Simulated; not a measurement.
{"formula": "CuC4NH3I", "space_group": "P-1", "property": "refractive index and optical absorption", "method": {"name": "r²SCAN+rVV10 by independent particles, moved to HSE06's gap, without excitons, local fields, phonons or spin–orbit coupling", "program": "dft", "known_error": "In our tests on 54 crystals with direct gaps over 1.2 eV, it missed the refractive index measured below the gap by 3% on average, while Abbe numbers were about a quarter too high, and absorption near the edge was often only half the measured."}, "notes": ["The onsets share the error of HSE06's gap. In our tests on 80 compounds of Cu or Ag, HSE06 missed the measured gap by 0.35 eV on average, and was usually too narrow.", "Coordinates of k are in the reciprocal axes of the conventional cell.", "The remaining notes are on the crystal's structure and ground state.", "r²SCAN binds monovalent Cu in halides too weakly against divalent Cu and the metal, by 0.3 to 0.5 eV for each Cu atom in our tests against measurement. So it makes the real CuCl, CuBr and CuI unstable, and halides with less Cu too stable.", "r²SCAN+rVV10 puts Cu's and Ag's filled d levels too high, so such a compound's gap is typically 0.6 to 1.1 eV too narrow, and can close."], "caution": "Some of these results are doubtful; see the notes after them.", "structure": {"cell": {"a": 4.227, "b": 7.499, "c": 8.935, "alpha": 112.34, "beta": 94.2, "gamma": 101.77}, "sites": [["Cu", "2i", 0.1807, 0.0901, 0.4297], ["C", "2i", 0.0154, 0.0068, 0.9236], ["C", "2i", 0.2729, 0.1554, 0.9186], ["C", "2i", 0.433, 0.2611, 0.2081], ["C", "2i", 0.479, 0.2835, 0.0617], ["N", "2i", 0.1981, 0.1202, 0.2172], ["H", "2i", 0.3056, 0.164, 0.802], ["H", "2i", 0.3183, 0.5999, 0.9358], ["H", "2i", 0.4005, 0.641, 0.6789], ["I", "2i", 0.2018, 0.7228, 0.3921]], "relaxed_in": "r²SCAN+rVV10", "starting_structure": "a calculated one from the Open Quantum Materials Database"}, "values": {"refractive_index_at_long_wavelengths": 2.13, "electronic_permittivity": 4.53, "refractive_index_at_589_nm": 2.42, "refractive_index_at_589_nm_by_polarisation": {"at 9° from a": 2.26, "at 22° from b": 2.43, "nearly perpendicular to the ab plane": 2.56}, "birefringence_at_long_wavelengths": 0.25, "birefringence_at_589_nm": 0.298, "abbe_number": null, "onset_of_direct_absorption_at_1_per_μm_eV": 2.05, "onset_above_band_gap_eV": 0.16, "onset_of_direct_absorption_at_10_per_μm_eV": 2.39, "direct_absorption_at_589_nm_per_μm": 1.9, "efficiency_of_an_ideal_solar_cell_0.5_μm_thick_by_direct_absorption_percent": 20.2}, "ground_state": {"method": "r²SCAN+rVV10", "program": "dft", "energy_above_hull_meV_per_atom": 197, "magnetic_order": "none"}, "notes_on_the_results": {"notes": ["Every transition is moved up by 0.99 eV, which makes the least direct gap 1.93 eV, as in HSE06. The band gap in HSE06 is 1.89 eV, and without phonons nothing is absorbed between the two.", "The transition across r²SCAN+rVV10's least direct gap, at the zone-boundary point k = (0, 0, 0.5), is forbidden or nearly so: its Kane energy 2|p|²/m is under 0.01 eV. The first transition at that point whose mean Kane energy is 1 eV or more lies 2.88 eV higher.", "Some polarisation reaches 1 per μm at 2.00 eV, and at 2.29 eV all of them do, a spread of 0.29 eV. The first polarisation lies at 45° from c and the last at 44° from a, 88° apart.", "Up to 9 eV, the mean ε₂, smoothed by 0.1 eV, has 6 peaks, of which the lowest in energy and the most prominent are 2.0 at 2.5 eV, 4.5 at 5.1 eV, 5.5 at 6.2 eV and 5.0 at 8.2 eV.", "Light of 589 nm lies above the direct gap, so the index there is the real part of a complex one, which we haven't tested and which can change fast with the wavelength. The mean index doesn't rise from 656 nm to 486, where it is 2.31 and 2.24, so it has no Abbe number.", "Sunlight (AM1.5G) offers 17.3 mA/cm² above the band gap of 1.89 eV, of which a film 500 nm thick on a mirror, with no reflection at its front, absorbs 13.9. With only the radiative loss of a perfect absorber with that gap, a film's efficiency would be 20.2%. That is as uncertain as the absorption near the edge.", "The shift exceeds the gap that it corrects, so the strength of the absorption near the edge is uncertain. Local fields would lower the index and the absorption most for light polarised perpendicular to its layers. In our tests on four layered semiconductors, that index less the one within the layers was 0.2 to 0.6 too high, so a large birefringence may be half the real one, and a small one many times too small or of the wrong sign. If p, d or f levels of I form a band edge, spin–orbit coupling mixes them, which can brighten a weak or forbidden transition, though not one that parity forbids, and can shrink the spread between polarisations.", "Spin–orbit coupling, which is left out, narrows the least direct gap by 0.10 eV, and may move the onsets by as much."]}, "run_times": {"this_property": ["HSE06 single point with band energies (20 atoms, 72 k-points, bands at 5 k-points): 32 s on 16 vCPUs (AMD EPYC).", "r²SCAN+rVV10 single point with independent-particle optics (20 atoms, 160 k-points, 40-point k-mesh for the optics, 117 bands, k·p interpolation between the k-points): 27 s on 16 vCPUs (AMD EPYC).", "r²SCAN+rVV10 single point with independent-particle optics (20 atoms, 160 k-points, 1 k-point for the optics, 26 empty bands): 25 s on 16 vCPUs (AMD EPYC).", "Together these used 22 vCPU-minutes."]}}